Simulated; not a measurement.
{"formula": "CrC3N3H6S6", "space_group": "R-3", "property": "magnetic ordering temperature, exchange couplings and magnons", "method": {"name": "r²SCAN+rVV10 fit to collinear orders' energies, with a classical Monte Carlo", "program": "The DFT code and UppASD 6.0.2", "known_error": "On insulators in our tests, it came within a quarter of the measured ordering temperature for 8 of 17, and was mostly too high."}, "notes": ["These values belong to the calculated collinear order, which may well not be the real one, and another order would have others.", "The couplings are from the energies of collinear orders, with the relaxed crystal held. 12 runs were made, in cells of up to 76 atoms. The k-meshes have 9 to 27 points.", "The Curie–Weiss temperature is much rougher than an ordering temperature, and can have the wrong sign where couplings compete.", "A coupling's neighbours are the number of such pairs that an atom of its first site has, on average.", "With the same couplings, quantum spins S would have mean-field and Curie–Weiss temperatures (S + 1)/S times as large as these classical ones.", "For Cr, Mn, Fe and Ni, r²SCAN's couplings are about 1.2 to 2.2 times too strong (judging by Alaei et al., arXiv:2504.15764). Classical spins order too low, which partly hides that in the temperature.", "The remaining notes are on the crystal's structure and ground state.", "Without a U, the gap in r²SCAN+rVV10 of a compound with moments on an open d shell can be several times too narrow.", "r²SCAN+rVV10 can choose the wrong magnetic order, or give one to a crystal that really has none."], "caution": "Some of these results are doubtful; see the notes after them.", "structure": {"cell": {"a": 13.259, "c": 11.097}, "sites": [["Cr", "6c", 0, 0, 0.2448], ["C", "18f", 0.0266, 0.2253, 0.2519], ["N", "18f", 0.0015, 0.3773, 0.9252], ["H", "18f", 0.0056, 0.3551, 0.3245], ["H", "18f", 0.0322, 0.7586, 0.4706], ["S", "18f", 0.0482, 0.877, 0.6393], ["S", "18f", 0.08, 0.1809, 0.1357]], "relaxed_in": "r²SCAN+rVV10", "starting_structure": "a calculated one from the Materials Project"}, "values": {"curie_temperature_K": 1.0, "mean_field_temperature_K": 1.5, "curie_weiss_temperature_K": 1.5, "model_keeps_the_order": true, "magnon_bandwidth_meV": 0.59, "mean_spins_with_what_they_induce_μB": {"Cr": 3.0}, "chief_couplings": [{"pair": "Cr–Cr", "distance_Å": 5.43, "neighbours": 1, "J_meV": 0.12}, {"pair": "Cr–Cr", "distance_Å": 5.66, "neighbours": 1, "J_meV": 0.09}, {"pair": "Cr–Cr", "distance_Å": 7.85, "neighbours": 3, "J_meV": -0.03}, {"pair": "Cr–Cr", "distance_Å": 7.9, "neighbours": 3, "J_meV": -0.01}, {"pair": "Cr–Cr", "distance_Å": 8.5, "neighbours": 6, "J_meV": 0.05}]}, "ground_state": {"method": "r²SCAN+rVV10", "program": "dft", "energy_above_hull_meV_per_atom": 84, "magnetic_order": "ferromagnetic", "kind_of_order_is_decided_in_this_method": false}, "notes_on_the_results": {"notes": ["They are fitted to E = −Σ J e·e over pairs of unit vectors, so a positive J favours parallel spins. There are 5 couplings, out to 8.5 Å, which take in those of longer bonds. The fit misses the energies by 0.00 meV per spin, where those energies span 0.41 meV per spin.", "All of one atom's couplings add up to: Cr +0.40 meV.", "In the model this order is stable against every small turn, so no spiral, canting or other order lies lower.", "The order's stiffness depends on distant couplings, which stand in for all longer ones, so the Monte Carlo's figure is rough.", "The magnons are from linear spin-wave theory without anisotropy, and the stiffness D of ħω = Dq² is 2.2 meV Å², the geometric mean of three principal values that run from 1.8 to 3.5. That is an exchange stiffness A of 0.01 pJ/m. But the long waves depend too much on distant couplings for that to be given as a value.", "The remaining notes are on the crystal's structure and ground state.", "The magnetic order is undecided, since the lowest states are too close to rank with confidence.", "The gap depends on the order: in r²SCAN+rVV10 and on the same k-points, another state, with opposed spins and no net moment, has a gap that is 0.15 eV wider."]}, "run_times": {"this_property": ["r²SCAN+rVV10 single point, 12 runs (spin-polarised): from 7 s (76 atoms, 9 k-points) to 39 s (76 atoms, 12 k-points) on 16 vCPUs, summing to 3.7 min.", "UppASD, classical Heisenberg Monte Carlo temperature scan with the model's ground state and spin waves (2 spins and 14 couplings per cell, supercells of some thousands of spins): 15 s on 16 vCPUs (Intel Xeon).", "Together these used 63 vCPU-minutes."]}}